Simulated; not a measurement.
{"formula": "CaCeF6", "space_group": "Fm-3m", "property": "orbital make-up of the electronic states", "method": {"name": "r²SCAN, with Löwdin's projections of the states", "program": "our DFT code", "known_error": "In our tests on 61 crystals, our DFT code and VASP agreed within 0.05 eV on a centre and 1 point on a share nine times in ten, but another choice of orbitals often changes a share by 10 to 60% of itself, and typically moves a centre by 0.1 eV, or by 0.3 for an early metal's d and 0.7 for a metal's p."}, "notes": ["Our DFT code projects the states on free atoms' orbitals, made orthogonal by Löwdin's method, and our own script averages over energy, so counts and shares are approximate.", "A shell's centre is the mean energy of the middle 80% of its filled states, over all its element's atoms, and its marks are the means around their 10% and 90% points. Its count includes its share of the bonds, so a formally empty shell has one too.", "What a shell has below the lowest energy that is counted, as in the 2s bands of N, O and F, is left out, so its count can be short.", "Energies are from the valence-band top, and states are counted down to −12 eV. A shell may have gaps between its marks, so its centre is a mean and needn't be a level. Weight in a distant band can pull a mark far out, and the centre too.", "The shares of the highest filled and the lowest empty state are means over any states that are degenerate with them. Those within 0.3 eV can differ, since a flatter band nearby can outweigh that state.", "The rest of the states lies in shells that aren't named, such as most elements' outer s, or in no orbital, as between the atoms. Most metals' empty p shells aren't projected on, so their neighbours' counts and shares take in part of that weight.", "The empty d shell of Ca is projected on for the shares, and not for the counts.", "The d shells of Ca and Ce are wide enough to take in part of the neighbours' states, so their weight in the filled states can be too high.", "These states are calculated without spin–orbit coupling, which would split Ce 4f.", "The remaining notes are on the crystal's structure and ground state.", "The gap of a halide in r²SCAN is typically 25 to 35% too narrow, by our tests."], "structure": {"cell": {"a": 8.839}, "sites": [["Ca", "4a", 0, 0, 0], ["Ce", "4b", 0.5, 0.5, 0.5], ["F", "24e", 0.255, 0, 0]], "relaxed_in": "r²SCAN", "starting_structure": "a calculated one, made by putting other elements into a structure from the Materials Project or the Crystallography Open Database and relaxing it with the learned potential PET-OMat"}, "values": {"filled_shells": {"Ce 5d": {"electrons_per_atom": 1.1, "centre_eV": -1.49, "lower_mark_eV": -2.2, "upper_mark_eV": -1.0}, "Ce 4f": {"electrons_per_atom": 0.8, "centre_eV": -0.7, "lower_mark_eV": -1.0, "upper_mark_eV": -0.3}, "F 2p": {"electrons_per_atom": 5.5, "centre_eV": -0.72, "lower_mark_eV": -1.8, "upper_mark_eV": -0.1}}, "shares_within_0.3_eV_of_the_valence_band_top_percent": {"F 2p": 96, "Ce 4f": 1, "the rest": 3}, "shares_within_0.3_eV_of_the_conduction_band_bottom_percent": {"Ce 4f": 97, "F 2p": 3}, "shares_of_the_highest_filled_state_percent": {"F 2p": 97, "Ce 4f": 1, "the rest": 2}, "shares_of_the_lowest_empty_state_percent": {"Ce 4f": 100}}, "ground_state": {"method": "r²SCAN", "program": "our DFT code", "energy_above_hull_meV_per_atom": 49, "magnetic_order": "none"}, "run_times": {"this_property": ["Our DFT code, r²SCAN single point with density of states, 2 runs (8 atoms, 5×5×5 k-mesh, 11×11×11 k-mesh for the density of states): 25 to 26 s each on 4 vCPUs (Intel Xeon).", "Of these, the runs added for the analysis of the shells (methods run: r²SCAN) used 1.7 vCPU-minutes.", "Of these, the runs added for the analysis of the band edges (methods run: r²SCAN) used 1.7 vCPU-minutes.", "A calculation may also rest on runs that weren't added for it."]}}